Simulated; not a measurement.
{"formula": "RbH2I3O9", "space_group": "P1", "property": "point defect", "of": {"defect": "Cl on O's site", "site": ["O", "1a", 0.0022, 0.5773, 0.0563]}, "method": {"name": "HSE06 supercell at one k-point, with the atoms held where r²SCAN left them after a search in PBEsol, and corrected for its size", "program": "VASP 6.6.1, with our DFT code for the band gap and the permittivities, and pydefect 0.10.1 for the correction"}, "notes": ["Only the nearest neighbours are listed, so longer bonds may be left out.", "The remaining notes are on the crystal's structure and ground state.", "The gap in r²SCAN is typically 20 to 30% too narrow, by our tests."], "caution": "Some of these results are doubtful; see the notes after them.", "structure": {"cell": {"a": 7.482, "b": 7.591, "c": 8.245, "alpha": 77.96, "beta": 85.04, "gamma": 82.76}, "sites": [["Rb", "1a", 0, 0, 0], ["Rb", "1a", 0.2767, 0.63, 0.3044], ["H", "1a", 0.1271, 0.8703, 0.6398], ["H", "1a", 0.1652, 0.3113, 0.6815], ["H", "1a", 0.5654, 0.2275, 0.4782], ["H", "1a", 0.7156, 0.4057, 0.8189], ["I", "1a", 0.2992, 0.5148, 0.8151], ["I", "1a", 0.4918, 0.1343, 0.2321], ["I", "1a", 0.5409, 0.9434, 0.8007], ["I", "1a", 0.7482, 0.6876, 0.4878], ["I", "1a", 0.7844, 0.5016, 0.0652], ["I", "1a", 0.9771, 0.1483, 0.4664], ["O", "1a", 0.0022, 0.5773, 0.0563], ["O", "1a", 0.0472, 0.355, 0.5002], ["O", "1a", 0.1034, 0.0015, 0.6488], ["O", "1a", 0.1792, 0.6534, 0.6457], ["O", "1a", 0.2297, 0.287, 0.7861], ["O", "1a", 0.2734, 0.0584, 0.2426], ["O", "1a", 0.3763, 0.7886, 0.9009], ["O", "1a", 0.4482, 0.2426, 0.4249], ["O", "1a", 0.4534, 0.3532, 0.0944], ["O", "1a", 0.5212, 0.4798, 0.7162], ["O", "1a", 0.5509, 0.851, 0.4999], ["O", "1a", 0.5955, 0.0179, 0.985], ["O", "1a", 0.6788, 0.6124, 0.308], ["O", "1a", 0.7409, 0.7832, 0.7954], ["O", "1a", 0.7581, 0.1626, 0.5759], ["O", "1a", 0.8251, 0.2812, 0.2043], ["O", "1a", 0.8308, 0.3875, 0.8754], ["O", "1a", 0.9103, 0.8381, 0.3819]], "relaxed_in": "r²SCAN", "starting_structure": "a measured one from the Crystallography Open Database"}, "values": {"host_band_gap_eV": 4.84, "stable_charges": [1, 0, -1], "transition_levels": [{"charges": "+1/0", "above_valence_band_eV": 2.66, "below_conduction_band_eV": 2.18}, {"charges": "0/-1", "above_valence_band_eV": 2.72, "below_conduction_band_eV": 2.12}]}, "ground_state": {"method": "r²SCAN", "program": "our DFT code", "energy_above_hull_meV_per_atom": 0, "magnetic_order": "none"}, "notes_on_the_results": {"notes": ["Charges from +1 to −1 were calculated, in a supercell of 60 atoms whose images lie 10.0 Å apart. There, at one mean-value k-point, away from Γ, VASP relaxed twelve defect structures with PBEsol, and then, with r²SCAN, the best at each charge that the defect held. A relaxation stops, often at its first step in the second functional, once it is predicted to gain under 4 meV more in the first or 8 meV in the second, and that gain is counted. One that runs out of steps may have up to 50 meV left. The size correction (after Kumagai and Oba) uses a static permittivity of 6.9 to 14.0 by axis. Of three sites it is on the one that is lowest at a charge of +1, by 0.11 and 0.12 eV in PBEsol. Its other charges were started only there, and on another site its levels may differ. Of the 18 sites that O has, only three were calculated.", "VASP then ran HSE06 on three of the defect's structures and on the perfect cell, with the atoms held. Those are the states that were stable in r²SCAN or might become so, and the hybrid hasn't tested any other charge. The valence-band top is the perfect cell's highest level, moved by r²SCAN's step from its k-point to the true top, and the gap of 4.8 eV is HSE06's by our DFT code. These values leave out spin–orbit coupling, which narrows the ground state's gap by 0.10 eV.", "As the Fermi level rises through the gap, the defect's charge goes from +1 to 0, then −1. (+1/0) lies 2.66 eV above the valence-band top and 2.18 eV below the conduction-band bottom. (0/−1) lies 2.72 eV above the valence-band top and 2.12 eV below the conduction-band bottom.", "Counting from the valence-band top, the study from r²SCAN's energies, in the same gap, has (+1/0) at 2.55 eV; (0/−1) at 2.72 eV.", "At a charge of +1, it has 2 I at 2.41 to 3.04 Å, 1 O at 2.94 Å and 2 Rb at 3.25 to 3.29 Å, where O had 2 I at 1.79 to 2.91 Å, 1 O at 2.76 Å and 2 Rb at 3.14 Å. At a charge of 0, with one unpaired electron and 79% of the atoms' spin on one I and one Cl, it has 2 I at 2.71 to 2.93 Å, 2 Rb at 3.10 to 3.29 Å and 3 O at 3.17 to 3.26 Å, where O had 2 I at 1.79 to 2.91 Å, 1 O at 2.76 Å and 2 Rb at 3.14 Å, and lies 0.6 Å off the site. At a charge of −1, it has 2 I at 2.81 to 3.07 Å, 2 Rb at 2.98 to 3.08 Å and 2 O at 2.98 to 3.16 Å, where O had 2 I at 1.79 to 2.91 Å and 2 Rb at 3.14 Å, and lies 0.8 Å off the site.", "The charge 0 is stable by only 0.03 eV, which is within this method's error, so it may not be stable at all. HSE06 often makes so wide a gap too narrow, by a few tenths of an eV or, in the widest, by over 2 eV, so levels may lie further from one edge or both than is given, and one just inside the true gap may be missed."], "on_the_method": {"known_error": "Twenty donors' levels were 0.13 eV from measured ones on average, but the eight deeper than 0.1 eV were 0.3 off and the worst 1.2."}}, "run_times": {"this_property": ["Our DFT code, r²SCAN single point (30 atoms, 3×3×3 k-mesh): 15 s on 16 vCPUs (AMD EPYC).", "Our DFT code, HSE06 single point with band energies (30 atoms, 18 k-points, bands at 4 k-points): 5.5 min on 16 vCPUs (AMD EPYC).", "Our DFT code, r²SCAN single point with band energies (30 atoms, 48 k-points, bands at 4 k-points): 19 s on 16 vCPUs (AMD EPYC).", "Our DFT code, r²SCAN DFPT Γ-point phonons, permittivity and Born charges with their ground state (30 atoms, 3×3×3 k-mesh, further k-points of its own for the field's response): 2.9 min on 16 vCPUs (AMD EPYC).", "pydefect, finite-size charge corrections, 13 runs: 2 to 4 s each on 4 vCPUs, summing to 36 s.", "Its runs, timed or not, include those on the perfect crystal, and the semilocal search for the defect's structures."]}}